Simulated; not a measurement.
{"formula": "RbMgScSe3", "space_group": "P2_1/m", "property": "spin–orbit splittings at the band edges", "method": {"name": "r²SCAN with spin–orbit coupling", "program": "dft", "known_error": "In our tests on 11 semiconductors with no atom heavier than tellurium, r²SCAN's split-off energies were typically 5% under the measured ones (in Carrier and Wei, arXiv:cond-mat/0403409), while its gaps are usually too narrow, and its spin splittings have had only one test against measurement (Sakano et al., arXiv:1205.3005)."}, "notes": ["The bands, and so the gap, were made self-consistent with spin–orbit coupling, with no atom moved.", "The crystal has an inversion, which with time reversal keeps every level twofold, so no band's spins are split.", "The remaining notes are on the crystal's structure and ground state.", "The gap in r²SCAN+rVV10 is typically 20 to 30% too narrow, by our tests."], "caution": "Some of these results are doubtful; see the notes after them.", "values": {"r²SCAN_gap_without_the_coupling_eV": 2.16, "r²SCAN_gap_with_the_coupling_eV": 2.1, "valence_top_at": "Γ", "conduction_bottom_at": "Γ", "valence_spin_splitting_meV": 0, "valence_spin_splitting_coefficient_α_eV_Å": 0, "conduction_spin_splitting_meV": 0, "conduction_spin_splitting_coefficient_α_eV_Å": 0}, "structure": {"cell": {"a": 8.92, "b": 4.077, "c": 9.958, "beta": 110.03}, "sites": [["Rb", "2e", 0.2228, 0.25, 0.2454], ["Mg", "2e", 0.0877, 0.25, 0.6162], ["Sc", "2e", 0.6673, 0.25, 0.1246], ["Se", "2e", 0.1239, 0.25, 0.8752], ["Se", "2e", 0.5232, 0.25, 0.8475], ["Se", "2e", 0.7856, 0.25, 0.4515]], "relaxed_in": "r²SCAN+rVV10", "starting_structure": "a calculated one from the Alexandria database"}, "ground_state": {"method": "r²SCAN+rVV10", "program": "dft", "energy_above_hull_meV_per_atom": 47, "magnetic_order": "none"}, "notes_on_the_results": {"notes": ["Without the coupling, the valence edge at Γ has three levels within 389 meV. With it, the second pair of levels there lies 239 meV lower than the first, and the third 548 meV lower. The closest fit to one threefold level has a split-off energy of 328 meV. That doesn't count as a value, since levels so far apart may be unrelated, and fit by chance.", "Without the coupling, the conduction edge isn't a threefold level that lies clear of the other bands, so it gets no split-off energy."]}, "run_times": {"this_property": ["r²SCAN single point, 2 runs (12 atoms): 11 s (32 k-points) and 31 s (120 k-points) on 4 vCPUs (Intel Xeon).", "r²SCAN single point with band energies (12 atoms, 32 k-points, bands at 88 k-points): 16 s on 16 vCPUs (Intel Xeon).", "r²SCAN single point with band energies (12 atoms, 32 k-points, bands at 11 k-points): 19 s on 4 vCPUs (Intel Xeon).", "r²SCAN+SOC single point with band energies (12 atoms, 32 k-points, with a search for the band edges over many further k-points): 26 s on 16 vCPUs (Intel Xeon).", "Together these used 15 vCPU-minutes."]}}